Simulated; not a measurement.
{"formula": "Sc4CoPt3", "space_group": "I4/mmm", "property": "plasma frequency and Fermi velocity", "method": {"name": "r²SCAN", "program": "The DFT code and BoltzTraP2 26.3.1", "known_error": "In our tests on 28 metals, its plasma frequencies missed the measured ones by 13% in the median and were mostly too high, most of all in the magnets Fe and FeSn, at 1.7 and 2.6 times the measured."}, "notes": ["BoltzTraP2 interpolated the bands from 153 irreducible k-points. The sums over the Fermi surface are at 300 K, without spin–orbit coupling. The plasma frequency is Drude's, unscreened. All electrons are taken to have one mean free path λ, which isn't calculated. Correlations that make electrons heavier are left out.", "These are the figures of the magnetic order that is given, and can change much with that order.", "The remaining notes are on the crystal's structure and ground state.", "r²SCAN puts the magnetic metals Cr, Fe and Co too low in energy beside many of their compounds, so one that has been made can seem unstable, most of all where that element is among its competing phases.", "r²SCAN can give a metal moments that are too large, or that the real one lacks, and can choose the wrong order."], "structure": {"cell": {"a": 4.614, "c": 13.042}, "sites": [["Sc", "8g", 0, 0.5, 0.1235], ["Co", "2a", 0, 0, 0], ["Pt", "2b", 0, 0, 0.5], ["Pt", "4e", 0, 0, 0.2385]], "relaxed_in": "r²SCAN", "starting_structure": "a guess, made by putting other elements into another crystal's structure, and relaxing or resizing it with learned potentials"}, "values": {"plasma_frequency_eV": 4.62, "rms_fermi_velocity_1e5_m_per_s": 5.21, "resistivity_times_mean_free_path_1e-16_ohm_m2": 13.0, "lowest_plasma_frequency_eV": 4.35, "highest_plasma_frequency_eV": 4.74, "resistivity_times_mean_free_path_along_best_axis_1e-16_ohm_m2": 13.0, "resistivity_times_mean_free_path_along_worst_axis_1e-16_ohm_m2": 13.0, "spin_polarisation_of_current_percent": 27}, "ground_state": {"method": "r²SCAN", "program": "dft", "energy_above_hull_meV_per_atom": 4, "magnetic_order": "ferromagnetic"}, "notes_on_the_results": {"notes": ["The plasma frequency is 4.74 eV in the ab plane and 4.35 along c, with a root mean square of 4.62.", "The mean plasma frequency is 3.68 eV for the majority spin and 2.78 eV for the minority spin, which add in squares. In these sums the two spins have 0.27 and 0.25 states per eV and atom, with root-mean-square velocities of 5.80 and 4.50 × 10⁵ m/s. With one relaxation time, the current's spin polarisation is 27%, in favour of the majority spin."]}, "run_times": {"this_property": ["r²SCAN single point with band energies, 3 runs (8 atoms, 1,024 k-points, spin-polarised): from 16 s (bands at 60 k-points) to 31 s (bands at 320 k-points) on 16 vCPUs (AMD EPYC), summing to 67 s.", "BoltzTraP2, band interpolation and Boltzmann transport, 2 runs (8 atoms, 11 bands): 9 s (153 irreducible k-points) and 10 s (60 irreducible k-points) on 4 vCPUs (AMD EPYC).", "Together these used 19 vCPU-minutes."]}}